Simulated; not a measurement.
{"film": "amorphous InGaZnO₄ of low density (5.24 g/cm³)", "defect": "an oxygen vacancy", "method": "Plane-wave PAW DFT in VASP 6.6.1, with the potentials In_d, Ga_d_GW, Zn, O and H, at 450 eV, in a periodic amorphous cell of about 72 metal atoms, made self-consistent at the one k-point (¼, ¼, ¼). Each run begins with a rough one in PBEsol, which in a charged cell gives a BRMIX warning, as it starts from neutral atoms. Every run is a single point at a structure that r²SCAN relaxed in our DFT code, in a cell that a learned potential had quenched. A defect's structure is a minimum from a search about one site. It needn't be the lowest there, nor its charge the stable one. The cell has one defect for about 100 O, and a uniform background cancels any charge. Its O are matched to the perfect film's by the least movement, which also names any vacant site, and a distance from the defect is from the nearest of that site and its H. The O K edge is the absorption of X-rays by one O's 1s electron, in the dipole approximation, as the mean of three polarisations. The cell is made self-consistent, without spin, with a whole 1s electron or half of one taken from that O and from the cell, in the meta-GGA r²SCAN or LAK. With that density held, the empty levels are found at four special k-points. A line's energy is its level, plus the cost in total energy of the whole hole in the same functional, plus one constant for each method, which puts crystalline ZnO's highest peak at 537.6 eV, the median of seven published spectra, which span 1.1 eV. Lines are Gaussians, 1 eV wide at half height, and there are no vibrations or excitations of a second electron. Everything is for 528 to 548 eV. The edge is where the cross-section first reaches 0.25 Mb, the mean energy is weighted by it, and a peak is a maximum that stands out by 3% of the highest. An initial-state shift is the depth of r²SCAN's 1s level with no hole, less the mean in the perfect cell. For that, the levels of the half of the atoms that lie furthest from the defect are aligned with the perfect cell's. The O is the hydroxyl's, or at a vacancy the one within 4 Å whose level the vacancy changes most, up or down. It's compared with the O at the same site of the perfect film. A film's spectrum would be the mean over all its O. In, Ga and Zn count as bonded to O within 2.65, 2.35 and 2.5 Å, and to H within 2.45, 2.2 and 2.25, and H to O within 1.3.", "film's_making": "The film is modelled by 8 cubic, periodic and stoichiometric cells of 168 atoms, with no surface and no hydrogen of their own. A learned potential cooled each from a melt, at 10 K/ps from 1,900 to 700 K, in a swollen box that it then released, which left it less dense, with wider voids. r²SCAN relaxed the cells to zero pressure, though a cube keeps a shear stress of about 1 GPa, and aged them: it put a vacancy (neutral, and +2) or a proton at each O, or a hydride beside each metal atom, relaxed, undid that and relaxed again, and kept any form that was over 0.04 eV lower with no O–O or metal–metal bond. A wider search can still find lower ones. A sputtered or ALD film isn't made so, and its structure may differ.", "known_errors": "At three sites in r²SCAN with a whole hole, a 3×3×3 mesh in place of the four k-points changed the cross-section by 1% on average, and moved the edge and peaks by at most 0.1 eV, though a faint peak can come or go. No larger cell was tried, and no second code has repeated a spectrum.", "lab_check": "Six measured peaks of crystalline β-Ga₂O₃, In₂O₃ and Mg(OH)₂ were compared with our nearest ones. On the scale that we had fixed beforehand, from the highest peaks of ZnO and MgO, r²SCAN's with a whole hole were 1.0 eV off on average, or 30% of the peaks' spacing, which misses our bar of 15%. That matched different peaks of MgO, so after seeing the spectra we set the scale here on ZnO alone. On it the miss is 0.5 eV (15%) with a whole hole in either functional, which is no fresh test. Half a hole does as well on the oxides, but gives no separate first peak in the hydroxide. The heights weren't checked, and we found no measured spectrum of a film like these or of a defect.", "series": "O K edges: oxygen vacancies in amorphous InGaZnO₄ of low density (5.24 g/cm³)", "cell": {"name": "cell 2, site 98", "atoms_with_no_defect": "In24 Ga24 Zn24 O96", "side_Å": 13.11, "film's_density_g/cm³": 5.24}, "charge": "0", "metals_about_the_vacant_site_in_the_perfect_film": "InGaZn", "atoms_within_4_Å_of_the_defect_or_described_below,_by_their_numbers_in_this_cell,_xyz_in_Å": "the vacant site: 0.00 0.00 0.00; Ga 44: 1.11 -0.24 -1.01; In 11: 0.33 -1.39 1.31; O 94: 0.58 0.32 -2.71; O 160: -0.13 0.20 2.81; O 82: 2.82 0.58 -0.78; Zn 49: -1.79 2.42 0.23; O 93: -2.59 -0.59 1.79; O 139: 1.98 -1.79 -1.88; Zn 55: 0.34 2.16 2.56; O 118: -3.26 1.36 -0.10; O 145: 1.00 -3.34 0.63; O 146: -1.86 -3.08 0.20; Zn 59: 0.50 -1.66 -3.22; O 80: 2.21 -1.49 2.54; O 92: 2.24 2.25 2.00; O 111: -0.78 3.62 -0.95; O 143: -1.18 -2.50 -2.65; O 110: -1.05 3.24 1.78; O 148: -1.04 -2.69 2.69; Ga 33: -1.97 0.15 3.43; Ga 37: -2.63 -2.44 1.75", "O": "atom 118", "is": "the most changed O within 4 Å", "neighbours_(and_how_many_O_each_metal_has)": "Zn at 1.85 Å (3 O), Ga at 1.90 Å (5 O), Ga at 1.95 Å (4 O)", "from_the_defect_Å": 3.53, "in_the_perfect_film": "Ga at 1.88 Å (4 O), Ga at 1.90 Å (4 O), Zn at 1.98 Å (4 O)", "moved_from_there_Å": 0.16, "initial-state_shift_in_r²SCAN_eV": 0.47, "of_which_the_change_from_the_perfect_film_eV": 0.47, "absorption_in_the_perfect_film": {"cross-section_in_Mb_at_every_0.5_eV_from_528_eV": {"r²SCAN, whole hole": "0.00 0.00 0.00 0.00 0.00 0.00 0.01 0.06 0.15 0.33 0.60 0.85 0.91 0.99 0.98 0.80 0.74 0.77 0.81 0.87 0.93 0.92 0.85 0.75 0.63 0.55 0.48 0.47 0.45 0.37 0.32 0.33 0.36 0.34 0.31 0.29 0.27 0.28 0.29 0.31 0.33", "r²SCAN, half a hole": "0.00 0.00 0.00 0.00 0.00 0.01 0.05 0.10 0.18 0.30 0.47 0.59 0.74 0.96 1.02 0.92 0.86 0.85 0.88 0.96 1.02 1.07 1.11 1.06 0.93 0.77 0.73 0.70 0.57 0.45 0.44 0.46 0.43 0.38 0.36 0.33 0.33 0.34 0.35 0.35 0.37", "LAK, whole hole": "0.00 0.00 0.00 0.00 0.00 0.00 0.02 0.07 0.18 0.38 0.67 0.86 0.86 0.94 0.94 0.77 0.73 0.76 0.78 0.82 0.87 0.86 0.83 0.74 0.62 0.54 0.47 0.45 0.42 0.35 0.31 0.33 0.35 0.33 0.31 0.29 0.27 0.27 0.28 0.30 0.32"}, "peaks_in_eV_(and_Mb)": {"r²SCAN, whole hole": "534.7 (1.02), 538.1 (0.94), 544.0 (0.36)", "r²SCAN, half a hole": "534.9 (1.03), 539.0 (1.11)", "LAK, whole hole": "534.7 (0.97), 538.2 (0.87), 543.9 (0.35)"}, "edge_eV": {"r²SCAN, whole hole": 532.31, "r²SCAN, half a hole": 532.3, "LAK, whole hole": 532.2}, "mean_energy_eV": {"r²SCAN, whole hole": 538.52, "r²SCAN, half a hole": 538.93, "LAK, whole hole": 538.47}}, "absorption_with_the_defect": {"cross-section_in_Mb_at_every_0.5_eV_from_528_eV": {"r²SCAN, whole hole": "0.00 0.00 0.00 0.00 0.00 0.00 0.02 0.08 0.20 0.36 0.52 0.74 1.03 1.08 1.00 0.97 0.83 0.65 0.63 0.70 0.75 0.75 0.74 0.70 0.61 0.52 0.48 0.45 0.45 0.44 0.38 0.37 0.42 0.45 0.41 0.37 0.36 0.37 0.37 0.34 0.33", "r²SCAN, half a hole": "0.00 0.00 0.00 0.00 0.00 0.00 0.03 0.11 0.23 0.36 0.47 0.64 0.79 0.89 1.01 1.13 0.99 0.79 0.78 0.85 0.88 0.91 0.95 0.91 0.80 0.71 0.63 0.60 0.59 0.51 0.45 0.49 0.54 0.50 0.43 0.41 0.44 0.45 0.42 0.38 0.38", "LAK, whole hole": "0.00 0.00 0.00 0.00 0.00 0.00 0.04 0.13 0.24 0.40 0.58 0.81 1.02 0.96 0.91 0.93 0.78 0.62 0.60 0.67 0.71 0.71 0.70 0.68 0.60 0.53 0.49 0.45 0.44 0.42 0.36 0.35 0.40 0.43 0.39 0.35 0.35 0.36 0.34 0.32 0.32"}, "peaks_in_eV_(and_Mb)": {"r²SCAN, whole hole": "534.3 (1.10), 538.2 (0.76), 544.4 (0.45)", "r²SCAN, half a hole": "535.5 (1.13), 539.1 (0.95), 544.0 (0.54), 546.4 (0.45)", "LAK, whole hole": "534.1 (1.03), 535.3 (0.94), 538.1 (0.71), 544.4 (0.43)"}, "edge_eV": {"r²SCAN, whole hole": 532.17, "r²SCAN, half a hole": 532.08, "LAK, whole hole": 532.03}, "mean_energy_eV": {"r²SCAN, whole hole": 538.75, "r²SCAN, half a hole": 539.08, "LAK, whole hole": 538.66}}, "change_from_the_perfect_film_eV": {"edge": {"r²SCAN, whole hole": -0.14, "r²SCAN, half a hole": -0.22, "LAK, whole hole": -0.17}, "mean energy": {"r²SCAN, whole hole": 0.23, "r²SCAN, half a hole": 0.15, "LAK, whole hole": 0.19}}, "run_times": ["r²SCAN ground state, with core levels and field gradients, in VASP, 2 runs (167 to 168 atoms): 423 to 1,088 s each on 16 vCPUs (AMD EPYC).", "r²SCAN single point with a core hole, and its absorption at that density, in VASP, 2 runs (167 to 168 atoms): 1,473 to 2,675 s each on 16 vCPUs (AMD EPYC, Intel Xeon).", "r²SCAN single point with half a core hole, and its absorption at that density, in VASP, 2 runs (167 to 168 atoms): 2,478 to 2,675 s each on 16 vCPUs (AMD EPYC).", "LAK single point with a core hole, and its absorption at that density, in VASP, 2 runs (167 to 168 atoms): 1,902 to 2,110 s each on 16 vCPUs (Intel Xeon).", "LAK ground state, with core levels and field gradients, in VASP, 2 runs (167 to 168 atoms): 722 to 921 s each on 16 vCPUs (AMD EPYC)."]}